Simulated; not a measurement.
{"fragment": "Ta(CO)2", "formula": "TaC2O2", "face": "ε-TaN(10-11)", "about": "Part of a network of reactions for the thermal atomic layer deposition of TaN on itself. The slab was cut from the crystal at rev-vdW-DF2's lattice (a = 5.210, c = 2.913 Å), and is 9.2 Å thick, with its lowest 58% of atoms held and N outermost. In rev-vdW-DF2 it had the lowest surface energy of 12 endings with the film's own formula, of 4 low-index faces that aren't polar, each in its smallest cell. In rev-vdW-DF2's tests of this slab with Cl, CO and an adatom, a finer k-mesh than the energies' moved an energy of adsorption by up to 0.02 eV (0.7%), a wider cell (where the site was the same) by 0.006 eV (0.3%), and more held layers by 0.03 eV (1.1%), where the percentages are of those energies' mean size. Vibrations are taken on a rigid slab, so by the reduced mass the stretch of a bond to one of its N, other than H's, can be a quarter or more too low. The film is taken to be this form of the crystal, though it may grow in another, or be amorphous.", "method": "Plane-wave PAW DFT. rev-vdW-DF2 made the structures and vibrations, from starts that learned potentials proposed, and r²SCAN+rVV10, optB88-vdW and RPBE are single points on those structures. optB88-vdW is close kin to rev-vdW-DF2, so their agreement shows little, and RPBE has no dispersion, so it binds large fragments too weakly. A star marks what is adsorbed. Each fragment is alone in its cell on a clean face, where a film that grows is crowded and rough. Energies are electronic, with no zero-point energy unless they say so. The slab is Ta48N48, with its lowest 56 atoms held, in a cell of 1.12 nm² by 22.5 Å, with a dipole correction. Its k-mesh is 2×2 shifted for structures and 3×3 shifted for energies, which are extrapolated from a Gaussian smearing of 0.2 eV. Each energy had a search for lower electronic states. rev-vdW-DF2's also tested for a magnet, and the other methods have spin only where it found one. Free molecules and solids were relaxed in rev-vdW-DF2 too, in cells and meshes of their own, and each method has one cutoff for them and the slab. Atoms count as bonded within 1.22 times the sum of their covalent radii plus 0.1 Å, and hollows of different stacking aren't told apart. Wavenumbers are with the slab held still, so by the reduced mass the stretch of a bond to one of its atoms is too low, by up to about half where that atom is much the lighter.", "search": "The learned potential PET-MAD relaxed 112 starts, which were made by docking it at random sites. It then tried 96 changes to the lowest. Another learned potential relaxed 144 more starts. DFT relaxed 2 of the proposed structures.", "known_errors": ["Against 9 binding energies of H, O and small molecules on Ru, Rh and Ir, derived from measurements, the mean absolute error was 0.33 eV (29% of the mean size) in rev-vdW-DF2, 0.49 (43%) in r²SCAN+rVV10, 0.33 (29%) in optB88-vdW and 0.29 (25%) in RPBE. In rev-vdW-DF2, all of them were too strong. RPBE's error is mostly that of NH₃ and two alkanes, which it binds too weakly or not at all. In rev-vdW-DF2, 7 differences between them of over 0.2 eV (0.61 on average) were 25% off, and 100% had the right sign. So rev-vdW-DF2 missed our pass mark (0.2 eV and 25%, with differences under 50% off and 85% right in sign). Trends between faces are barely tested. No measured case had a halogen, a precursor or a large ligand, or was on Mo or a compound.", "In all 26 whole reactions that were checked against tabulated enthalpies (of metal halides, carbonyls and RuO₄), all four methods put the way from the gaseous precursor to the film too far uphill, by a mean 1.6 to 1.9 eV a molecule (47% to 57% of the mean size). Their spread doesn't show this error, and how it's shared among the steps is unknown.", "A random 75 early fragments were searched again, about three times as hard and from another seed. In rev-vdW-DF2 that found a state over 0.1 eV lower (3% of a mean formation energy) in 6 of them, by at most 0.8 eV. The larger ones among them had had about 50 to 65 starts on PET-MAD, where later ones have 112."], "first_starts_that_became_something_else_on_PET-MAD": {"Ta(OCCO)*": 1}, "formation_energy_eV": {"reaction": "Ta(solid) + 2 CH4(g) + 2 H2O(g) → Ta(CO)2* + 6 H2(g)", "rev-vdW-DF2": 1.26, "r²SCAN+rVV10": 1.48, "optB88-vdW": 1.09, "RPBE": 2.71, "range": "1.62 eV, 99% of their mean size (0.39 eV without RPBE)", "signs": "agree"}, "in_rev-vdW-DF2": {"bonded": "Ta to 2 N and 4 Ta; C to 2 Ta (×2); O to 2 Ta; O to 1 Ta", "bonds_to_the_slab_Å": {"Ta1–N(s)": [1.99, 2.06], "Ta1–Ta(s)": [2.77, 2.98, 3.05, 3.39], "C2–Ta(s)": [2.2, 2.54], "O3–Ta(s)": [2.15, 2.29], "C4–Ta(s)": [2.32, 2.39], "O5–Ta(s)": [2.05]}, "own_bonds_Å": {"Ta1–C2": 2.07, "C2–O3": 1.35, "Ta1–C4": 2.14, "C4–O5": 1.32}, "bader_charge_e": -1.14, "bader_charges_e": {"Ta1": 1.79, "C2": -0.4, "O3": -1.14, "C4": -0.28, "O5": -1.1}, "work_function_eV": {"clean": 4.28, "with_it": 4.39}, "d_band_centre_of_the_bonded_atoms_when_clean_eV": 0.94, "largest_move_of_a_slab_atom_Å": 0.11, "wavenumbers_cm-1": "120 145 158 190 247 292 318 361 417 432 465 505 621 1119 1167", "poses_and_their_eV_above_it_on_the_structures_mesh": [["Ta to 2 N and 4 Ta; C to 2 Ta (×2); O to 2 Ta; O to 1 Ta", 0.0], ["Ta to 2 N and 4 Ta; C to 2 Ta (×2); O to 2 Ta; O to 3 Ta", 0.61]], "structure_Å": "Ta1 0.00 0.00 0.96; C2 1.71 -1.15 0.93; O3 3.01 -1.44 0.73; C4 -1.71 1.29 0.89; O5 -2.74 1.96 1.37; Ta(s) -1.62 0.26 -1.27; Ta(s) 0.43 -2.41 -0.86; Ta(s) 0.36 2.86 -0.83; N(s) 0.44 0.79 -0.89; Ta(s) 2.57 0.26 -0.51; N(s) -1.10 -1.41 0.08; Ta(s) 3.81 -2.41 -1.20; Ta(s) -2.74 2.87 -0.46"}, "run_times": ["a search for a fragment's poses with the learned potential PET-MAD (101 atoms): 647 s on 16 vCPUs (AMD EPYC).", "relaxations with a learned potential, and not DFT (101 atoms): 28 s on one shared H100.", "rev-vdW-DF2 relaxation of a slab, 3 runs (96 to 101 atoms): 72 to 592 s each on 16 vCPUs (AMD EPYC, Intel Xeon).", "rev-vdW-DF2 single point on a slab, with a search for lower electronic states, 3 runs (96 to 101 atoms): 37 to 1,477 s each on 16 vCPUs (AMD EPYC, Intel Xeon).", "r²SCAN+rVV10 single point on a slab, with a search for lower electronic states, 2 runs (96 to 101 atoms): 267 to 408 s each on 16 vCPUs (AMD EPYC, Intel Xeon).", "optB88-vdW single point on a slab, with a search for lower electronic states, 2 runs (96 to 101 atoms): 66 to 95 s each on 16 vCPUs (AMD EPYC).", "RPBE single point on a slab, with a search for lower electronic states, 2 runs (96 to 101 atoms): 85 to 111 s each on 16 vCPUs (AMD EPYC, Intel Xeon).", "rev-vdW-DF2 force constants of an adsorbate by finite differences in the DFT code (101 atoms): 1,982 s on 16 vCPUs (Intel Xeon)."]}